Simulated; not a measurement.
{"series": "MoI4* → MoI3* + I* on Mo(110)", "what_changes": "the layer that covers the face", "about": "These values are gathered from the members' own records, and the series may have further members that aren't given here. A pair of members is compared in the methods that have both. The methods disagree on it if two put it in opposite orders, each by more than any stated margin, and it's otherwise too close to tell if one is within that margin. Signs are counted likewise. A percentage is null where the mean size is within the margin. Agreement between methods doesn't show that they're right.", "quantities": [{"quantity": "the top above the free molecule, in eV", "methods_and_checks": ["Plane-wave PAW DFT. rev-vdW-DF2 made the structures and vibrations, from starts that learned potentials proposed, and r²SCAN+rVV10, optB88-vdW and RPBE are single points on those structures. optB88-vdW is close kin to rev-vdW-DF2, so their agreement shows little. RPBE has no dispersion, so it binds large fragments too weakly, to the slab and to each other. A star marks what is adsorbed. Energies are electronic, with no zero-point energy unless they say so. PET-MAD ran with D3 dispersion. A covered cell keeps its whole layer, and no barrier to getting through that is counted. Against 15 barriers of small molecules on Ru, Rh, Ir and NiAl, derived from measurements (three are those of functionals that match molecular beams, one of them RPBE), the mean absolute error was 0.41 eV (46% of the mean size) in rev-vdW-DF2, 0.50 (55%) in r²SCAN+rVV10, 0.35 (39%) in optB88-vdW and 0.16 (18%) in RPBE. On average rev-vdW-DF2 put the 7 from the gas 0.56 eV (77%) too low, the 5 splittings on the surface 0.29 eV (31%) too low and the 3 recombinations 0.28 eV (22%) too high. In rev-vdW-DF2, 29 differences between them of over 0.2 eV (0.87 on average) were 58% off, and 86% had the right sign. So rev-vdW-DF2 missed our pass mark (0.2 eV and 25%, with differences under 50% off and 85% right in sign). RPBE met it. Trends between faces are barely tested. No measured case had a halogen, a precursor or a large ligand, or was on Mo or a silicide. That check is of clean faces. Among spectators only two values were checked, water's binding among O on Ru and CO's barrier to burning among O on Rh (with 0.44 of a layer, against the measured 0.5), and the mean absolute error was 0.18 eV (20% of the mean size) in rev-vdW-DF2, 0.33 (37%) in r²SCAN+rVV10, 0.18 (21%) in optB88-vdW and 0.27 (30%) in RPBE. These are too few for a pass."], "members": [{"member": "C2H5*, 4 in the cell, or 3.6 a nm²", "note": "Its own record lists doubts. ", "rev-vdW-DF2": -4.93, "r²SCAN+rVV10": -5.06, "optB88-vdW": -4.94, "RPBE": -2.08}, {"member": "CH3*, 8 in the cell, or 7.1 a nm²", "note": "Its own record lists doubts. ", "rev-vdW-DF2": -0.72, "r²SCAN+rVV10": -0.82, "optB88-vdW": -0.37, "RPBE": 2.59}, {"member": "CO*, 12 in the cell, or 10.7 a nm²", "note": "The Mo–I distance is already 3.62 Å in the minimum before this saddle, which is past what counts as a bond. Its own record lists doubts.", "rev-vdW-DF2": -1.42, "r²SCAN+rVV10": -1.44, "optB88-vdW": -1.21, "RPBE": 1.55}, {"member": "H*, 12 in the cell, or 10.7 a nm²", "note": "Its own record lists doubts.", "rev-vdW-DF2": -4.91, "r²SCAN+rVV10": -5.01, "optB88-vdW": -4.65, "RPBE": -2.54}, {"member": "NH*, 12 in the cell, or 10.7 a nm²", "note": "Its own record lists doubts. ", "rev-vdW-DF2": -2.43, "r²SCAN+rVV10": -2.39, "optB88-vdW": -2.35, "RPBE": -0.01}, {"member": "O*, 12 in the cell, or 10.7 a nm²", "note": "Its own record lists doubts. ", "r²SCAN+rVV10": -2.59, "optB88-vdW": -2.42, "RPBE": 0.27}, {"member": "Si*, 12 in the cell, or 10.7 a nm²", "note": "Its own record lists doubts.", "rev-vdW-DF2": -3.07, "r²SCAN+rVV10": -3.12, "optB88-vdW": -2.91, "RPBE": -1.24}, {"member": "Al*, 16 in the cell, or 14.3 a nm²", "rev-vdW-DF2": -4.23, "r²SCAN+rVV10": -4.39, "optB88-vdW": -4.1, "RPBE": -2.39}, {"member": "Zn*, 16 in the cell, or 14.3 a nm²", "rev-vdW-DF2": -2.54, "r²SCAN+rVV10": -3.01, "optB88-vdW": -2.61, "RPBE": -0.55}, {"member": "B*, 26 in the cell, or 23.2 a nm²", "note": "The saddle's mode hardly changes the reacting Mo–I distance, so it's mainly another motion, such as a turn, a slide or an approach to the slab.", "rev-vdW-DF2": -4.23, "r²SCAN+rVV10": -3.9, "optB88-vdW": -3.91, "RPBE": -1.97}]}]}